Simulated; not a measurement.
{"formula": "YBiO4", "space_group": "P2/c", "property": "Seebeck coefficient against doping and temperature", "of": {"carriers": "holes"}, "method": {"name": "Boltzmann equation at a constant relaxation time, on HSE06's bands with spin–orbit coupling, as our own script fitted them to its levels and r²SCAN's", "program": "The DFT code and BoltzTraP2 26.3.1", "known_error": "In our only tests with gaps over 1 eV in r²SCAN, on three oxides and TiCoSb, whose gaps reach 2.2 eV, it fell short of all 14 measured coefficients, typically by a third."}, "notes": ["BoltzTraP2 interpolated the bands from 194 k-points that symmetry leaves distinct, and misses further points near the edges by about 1 meV.", "Each mass is that of one parabolic band with as many holes and the same conductivity or Seebeck coefficient.", "The values without an axis are for grains of all orientations side by side. In so low a symmetry the axes are the conductivity's principal ones, which are found anew at each doping and temperature.", "While one sign of carrier conducts, the coefficient depends on how the relaxation time changes with energy, and not on its length. The second set of values has scattering in proportion to the density of states, which in doped crystals missed measurements by more, nearly always falling short, and sometimes had the wrong sign.", "Doping only moves the Fermi level in the static crystal's bands, which is crude at 10²¹ per cm³. Phonon drag and polarons are left out, and whether the crystal can be so doped or so heated isn't calculated.", "The remaining notes are on the crystal's structure and ground state.", "The gap in r²SCAN is typically 20 to 30% too narrow, by our tests."], "caution": "Some of these results are doubtful; see the notes after them.", "values": {"net_doping_per_cm3": [1e+18, 1e+19, 1e+20, 1e+21], "seebeck_coefficient_microvolt_per_K": {"300 K": [666, 468, 274, 101], "600 K": [760, 562, 365, 180], "900 K": [833, 635, 438, 250]}, "seebeck_coefficient_with_scattering_by_density_of_states_microvolt_per_K": {"300 K": [600, 402, 212, 57], "600 K": [694, 496, 299, 113], "900 K": [755, 557, 359, 169]}, "seebeck_coefficient_by_axis_microvolt_per_K": {"best conducting": {"300 K": [667, 469, 274, 97], "600 K": [744, 546, 348, 157], "900 K": [798, 600, 402, 209]}, "second": {"300 K": [671, 473, 279, 111], "600 K": [774, 576, 380, 196], "900 K": [848, 650, 452, 263]}, "third": {"300 K": [647, 450, 257, 101], "600 K": [827, 629, 436, 277], "900 K": [948, 750, 553, 366]}}, "conductivity_over_relaxation_time_1e18_per_ohm_m_s": {"300 K": [0.0087, 0.086, 0.85, 7.2], "600 K": [0.0062, 0.062, 0.61, 5.3], "900 K": [0.0046, 0.046, 0.46, 4.2]}, "conductivity_over_relaxation_time_by_axis_1e18_per_ohm_m_s": {"best conducting": {"300 K": [0.017, 0.17, 1.6, 14], "600 K": [0.011, 0.11, 1.1, 9.5], "900 K": [0.0075, 0.075, 0.74, 6.6]}, "second": {"300 K": [0.0074, 0.074, 0.72, 6.3], "600 K": [0.0057, 0.057, 0.56, 5.1], "900 K": [0.0046, 0.045, 0.45, 4.3]}, "third": {"300 K": [0.0019, 0.019, 0.18, 1.3], "600 K": [0.0015, 0.015, 0.15, 1.4], "900 K": [0.0018, 0.018, 0.18, 1.8]}}, "fermi_level_below_the_valence_band_top_eV": {"300 K": [-0.14, -0.08, -0.01, 0.08], "600 K": [-0.34, -0.22, -0.1, 0.04], "900 K": [-0.57, -0.39, -0.21, -0.02]}, "conductivity_mass_in_electron_masses": {"300 K": [3.3, 3.3, 3.3, 3.9], "600 K": [4.5, 4.6, 4.6, 5.3], "900 K": [6.1, 6.1, 6.2, 6.7]}, "seebeck_mass_in_electron_masses": {"300 K": [3.8, 3.8, 3.8, 3.6], "600 K": [3.9, 3.9, 4.0, 4.0], "900 K": [4.6, 4.6, 4.7, 4.9]}, "highest_power_factor_over_relaxation_time_1e10_W_per_m_K2_s": {"300 K": 8.8, "600 K": 17, "900 K": 26}, "doping_at_that_power_factor_per_cm3": {"300 K": 4e+20, "600 K": 1e+21, "900 K": 1e+21}, "seebeck_coefficient_at_that_power_factor_microvolt_per_K": {"300 K": 160, "600 K": 180, "900 K": 250}, "gap_of_these_bands_eV": 2.2}, "structure": {"cell": {"a": 5.251, "b": 5.509, "c": 5.469, "beta": 94.39}, "sites": [["Y", "2e", 0, 0.2341, 0.25], ["Bi", "2f", 0.5, 0.7147, 0.25], ["O", "4g", 0.2442, 0.0593, 0.5709], ["O", "4g", 0.2529, 0.4508, 0.9779]], "relaxed_in": "r²SCAN", "starting_structure": "a calculated one, made by putting other elements into a structure from the Materials Project or the Crystallography Open Database and relaxing it with the learned potential PET-OMat"}, "ground_state": {"method": "r²SCAN", "program": "dft", "energy_above_hull_meV_per_atom": 0, "magnetic_order": "none"}, "notes_on_the_results": {"notes": ["The bands are r²SCAN's, corrected by a fit to HSE06's own levels at 66 k-points. Near the edges the fit misses a point that is left out of it by about 8 meV, on average.", "The bands have a gap of 2.20 eV, against a gap of 1.21 eV in r²SCAN with spin–orbit coupling.", "Within 0.3 eV of their top, the valence bands have maxima at the zone-boundary point k = (0, 0.5, 0) (one valley), at the zone-boundary point k = (0, 0, 0.5) (one valley, 0.20 eV lower) and at a point near k = (0.4, 0, 0.04) (2 valleys, 0.26 eV lower). Here k is in the reciprocal axes of the conventional cell. Valleys with a barrier of under 15 meV between them count as one.", "The highest power factor is sought among the dopings of 10¹⁷ to 10²¹ per cm³ that give the coefficient the carriers' own sign, and leave the Fermi level within 0.5 eV of the gap. At 600 and 900 K it is still rising at one of those limits."]}, "run_times": {"this_property": ["r²SCAN+SOC single point with band energies, 5 runs (12 atoms, 60 k-points): from 7 s (bands at 7 k-points) to 20 s (bands at 105 k-points) on 16 vCPUs (AMD EPYC), summing to 67 s.", "Gaussian-process model of a hybrid's correction to the bands, 4 runs: 2 to 3 s each on 4 vCPUs (AMD EPYC), summing to 9 s.", "HSE06+SOC single point with band energies, 3 runs (12 atoms, 24 k-points, light settings): from 69 s (bands at 21 k-points) to 80 s (bands at 17 k-points) on 16 vCPUs (AMD EPYC), summing to 3.6 min.", "BoltzTraP2, band interpolation and Boltzmann transport (12 atoms, 10 bands, 194 irreducible k-points): 8 s on 4 vCPUs (AMD EPYC).", "BoltzTraP2, band interpolation and search for valleys (12 atoms, 10 bands, 194 irreducible k-points): 4 s on 4 vCPUs (AMD EPYC).", "Together these used 78 vCPU-minutes."]}}